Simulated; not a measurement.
{"formula": "MgAg2Au", "space_group": "I-4m2", "property": "Bader charges", "method": {"name": "r²SCAN, with Bader's analysis of the density", "program": "our DFT code", "known_error": "In our tests on over 100 crystals, our DFT code's and VASP's mean charges of an element differed by 0.01 e in the median, and by about 0.3 e at most, in perchlorates, where our DFT code's match a calculation with all the electrons."}, "notes": ["A Bader charge is not an oxidation state: in a salt it's usually smaller, and in an alloy it also counts how the atoms share the space.", "Our own script averages the atoms' charges, and gives any maximum of the density on a bond between two like atoms of a non-metal or metalloid to those atoms.", "Electrons between the atoms, as in an electride, count as an atom's unless the density has a maximum there.", "The values leave out spin–orbit coupling."], "structure": {"cell": {"a": 4.165, "c": 8.007}, "sites": [["Mg", "2a", 0, 0, 0], ["Ag", "2b", 0, 0, 0.5], ["Ag", "2c", 0, 0.5, 0.25], ["Au", "2d", 0, 0.5, 0.75]], "relaxed_in": "r²SCAN", "starting_structure": "a calculated one from the Alexandria database"}, "values": {"mean_charges_e": {"Mg": 1.6, "Ag": -0.3, "Au": -1.0}, "mean_basin_volumes_Å3": {"Mg": 5.9, "Ag": 19.5, "Au": 24.5}}, "ground_state": {"method": "r²SCAN", "program": "our DFT code", "energy_above_hull_meV_per_atom": 41, "magnetic_order": "none"}, "run_times": {"this_property": ["Our DFT code, r²SCAN single point with Bader charges (4 atoms, 3,456 k-points): 40 s on 4 vCPUs (Intel Xeon)."]}}